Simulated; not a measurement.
{"formula": "ScCoRuSi", "space_group": "F-43m", "property": "Bader charges", "method": {"name": "r²SCAN, with Bader's analysis of the density", "program": "our DFT code", "known_error": "In our tests on over 100 crystals, our DFT code's and VASP's mean charges of an element differed by 0.01 e in the median, and by about 0.3 e at most, in perchlorates, where our DFT code's match a calculation with all the electrons."}, "notes": ["A Bader charge is not an oxidation state: in a salt it's usually smaller, and in an alloy it also counts how the atoms share the space.", "Our own script averages the atoms' charges, and gives any maximum of the density on a bond between two like atoms of a non-metal or metalloid to those atoms.", "Electrons between the atoms, as in an electride, count as an atom's unless the density has a maximum there.", "The remaining notes are on the crystal's structure and ground state.", "r²SCAN puts the magnetic metals Cr, Fe and Co too low in energy beside many of their compounds, so one that has been made can seem unstable, most of all where that element is among its competing phases."], "caution": "The crystal's structure or ground state is in some doubt; see the notes after the results.", "structure": {"cell": {"a": 5.945}, "sites": [["Sc", "4a", 0, 0, 0], ["Co", "4c", 0.25, 0.25, 0.25], ["Ru", "4d", 0.75, 0.75, 0.75], ["Si", "4b", 0.5, 0.5, 0.5]], "relaxed_in": "r²SCAN", "starting_structure": "a calculated one from the Open Quantum Materials Database"}, "values": {"mean_charges_e": {"Sc": 1.46, "Co": -0.43, "Ru": -1.04, "Si": 0.01}, "mean_basin_volumes_Å3": {"Sc": 8.8, "Co": 12.9, "Ru": 17.5, "Si": 13.3}}, "ground_state": {"method": "r²SCAN", "program": "our DFT code", "energy_above_hull_meV_per_atom": 99, "magnetic_order": "none"}, "notes_on_the_results": {"notes": ["The remaining notes are on the crystal's structure and ground state.", "The ground state's bands, in r²SCAN, touch or overlap only slightly, and that functional can close a real gap."]}, "run_times": {"this_property": ["Our DFT code, r²SCAN single point with Bader charges (4 atoms, 16×16×16 k-mesh): 15 s on 4 vCPUs (AMD EPYC)."]}}